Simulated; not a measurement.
{"formula": "CrNi4Zn3", "space_group": "P4/mmm", "property": "electric field gradients and quadrupole couplings", "method": {"name": "r²SCAN", "program": "our DFT code", "known_error": "In our tests on 74 crystals, none a known magnet or with a U, 83 quadrupole couplings lay typically 10% from the measured ones, but small ones can be far off, and in four salts with nearly degenerate d orbitals Fe's Mössbauer splittings were mostly 1.6 to 3 times too large."}, "notes": ["The gradients are for atoms at rest. Vzz is the tensor's principal value of largest size. A coupling is the size of eQVzz/h, for the isotope's tabulated quadrupole moment Q (Stone, IAEA, INDC(NDS)-0833, 2021). A site's number counts its element's sites in the structure's order.", "The gradients are those of the magnetic state, whose order, uneven filling of the orbitals or slight distortion can give a site a gradient or an asymmetry that the structure's symmetry forbids. Where it makes a site's atoms differ, the largest is given. An NQR line leaves out the hyperfine field of that order, which would split it.", "The remaining notes are on the crystal's structure and ground state.", "r²SCAN puts the magnetic metals Cr, Fe and Co too low in energy beside many of their compounds, so one that has been made can seem unstable, most of all where that element is among its competing phases.", "r²SCAN can give a metal moments that are too large, or that the real one lacks, and can choose the wrong order."], "caution": "Some of these results are doubtful; see the notes after them.", "values": {"sites": {"Cr": {"Vzz_1e21_V_per_m2": -0.92, "asymmetry": 0.0, "isotope": "53Cr", "quadrupole_coupling_size_MHz": 3.35, "highest_NQR_line_MHz": 1.67}, "Ni1": {"Vzz_1e21_V_per_m2": 0.99, "asymmetry": 0.0, "isotope": "61Ni", "quadrupole_coupling_size_MHz": 3.87, "highest_NQR_line_MHz": 1.93}, "Ni2": {"Vzz_1e21_V_per_m2": 2.81, "asymmetry": 0.0, "isotope": "61Ni", "quadrupole_coupling_size_MHz": 11.0, "highest_NQR_line_MHz": 5.51}, "Zn1": {"Vzz_1e21_V_per_m2": -2.15, "asymmetry": 0.0, "Vzz_axis": "along c", "isotope": "67Zn", "quadrupole_coupling_size_MHz": 6.34, "highest_NQR_line_MHz": 1.9}, "Zn2": {"Vzz_1e21_V_per_m2": -1.43, "asymmetry": 0.0, "Vzz_axis": "along c", "isotope": "67Zn", "quadrupole_coupling_size_MHz": 4.21, "highest_NQR_line_MHz": 1.26}}}, "structure": {"cell": {"a": 2.623, "c": 13.508}, "sites": [["Cr", "1a", 0, 0, 0], ["Ni", "2h", 0.5, 0.5, 0.129], ["Ni", "2h", 0.5, 0.5, 0.3762], ["Zn", "1b", 0, 0, 0.5], ["Zn", "2g", 0, 0, 0.2534]], "relaxed_in": "r²SCAN", "starting_structure": "a calculated one from the Alexandria database"}, "ground_state": {"method": "r²SCAN", "program": "our DFT code", "energy_above_hull_meV_per_atom": 13, "magnetic_order": "antiferromagnetic"}, "notes_on_the_results": {"notes": ["The gradient at Ni1 and Ni2 is less sure than the known error says. In our repeats of gradients over 0.3 × 10²¹ V/m² that passed our other checks, our DFT code's and VASP's sizes differed by over a quarter at 17 of 48 sites of Ni and 12 of 44 of Ir, against 4% of all others.", "At Cr, Ni1 and Ni2, a coarser mesh of k-points may change the gradient by up to a quarter, or by 0.04 × 10²¹ V/m² where it is small."]}, "run_times": {"this_property": ["Our DFT code, r²SCAN single point with electric field gradients, 2 runs (16 atoms, spin-polarised): 26 s (972 k-points) and 54 s (484 k-points) on 16 vCPUs."]}}